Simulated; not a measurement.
{"formula": "WMoRh", "space_group": "I4mm", "property": "electric field gradients and quadrupole couplings", "method": {"name": "r²SCAN", "program": "dft", "known_error": "In our tests on 74 crystals, 83 quadrupole couplings of various elements lay typically 10% from the measured ones, and within 25% four times in five, though small ones can be far off."}, "notes": ["The gradients are for atoms at rest. Vzz is the tensor's principal value of largest size. A coupling is the size of eQVzz/h, for the isotope's tabulated quadrupole moment Q (Stone, IAEA, INDC(NDS)-0833, 2021).", "Spin–orbit coupling is left out, which can move the gradients at and beside W. In our tests it moved some heavy elements' by next to nothing, and Bi's in Bi₂Se₃ by over half.", "We haven't compared a gradient at W with measurement, so the known error doesn't cover it."], "caution": "Some of these results are doubtful; see the notes after them.", "values": {"sites": {"W": {"Vzz_1e21_V_per_m2": -4.66, "asymmetry": 0.0}, "Mo": {"Vzz_1e21_V_per_m2": -2.91, "asymmetry": 0.0, "Vzz_axis": "along c", "isotope": "95Mo", "quadrupole_coupling_size_MHz": 1.55, "highest_NQR_line_MHz": 0.465}, "Rh": {"Vzz_1e21_V_per_m2": -1.86, "asymmetry": 0.0}}}, "structure": {"cell": {"a": 2.71, "c": 12.291}, "sites": [["W", "2a", 0, 0, 0], ["Mo", "2a", 0, 0, 0.3181], ["Rh", "2a", 0, 0, 0.6582]], "relaxed_in": "r²SCAN", "starting_structure": "a calculated one from the Alexandria database"}, "ground_state": {"method": "r²SCAN", "program": "dft", "energy_above_hull_meV_per_atom": 102, "magnetic_order": "none"}, "notes_on_the_results": {"notes": ["By Löwdin's projections, Mo's d orbitals hold 5.24 electrons, and dxy + dx²−y² − (dxz + dyz)/2 − dz² is +0.06, with z along the axis of Vzz. These counts move charge from anions to cations, so they compare only between sites with like neighbours, and to about 0.03 electron. A positive imbalance makes Vzz more positive, but uneven p orbitals, which aren't counted, often outweigh it.", "At W and Rh, a coarser mesh of k-points may change the gradient by up to a quarter, or by 0.04 × 10²¹ V/m² where it is small.", "The remaining notes are on the crystal's structure and ground state.", "The crystal's relaxation began in space group Fmm2 with 3 atoms in the primitive cell, and ended within 0.03 Å of the higher symmetry of space group I4mm."]}, "run_times": {"this_property": ["r²SCAN single point with electric field gradients (3 atoms, 24,696 k-points): 25 s on 16 vCPUs (Intel Xeon).", "r²SCAN single point with electric field gradients (3 atoms, 9,000 k-points): 46 s on 4 vCPUs (Intel Xeon).", "r²SCAN single point (3 atoms, 4,608 k-points): 34 s on 4 vCPUs (Intel Xeon).", "Together these used 12 vCPU-minutes."]}}